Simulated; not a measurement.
{"formula": "NaNiCl4", "space_group": "P-1", "property": "effective masses", "method": {"name": "r²SCAN+U+rVV10 without spin–orbit coupling or phonons, as the bare bands' conductivity masses, averaged over each edge's carriers at 300 K", "program": "The DFT code and BoltzTraP2 26.3.1", "known_error": "We have no test on magnets, whose masses depend strongly on the functional and the U."}, "notes": ["A carrier's mass is the harmonic mean over directions.", "The distance to the next band is the least at one k-point, among the states within 0.1 eV of the edge.", "The moments are held in their order, which a real crystal may have lost at 300 K. Another order, even of nearly the same energy, can halve or double a heavy mass.", "Values are capped at 50 mₑ. A heavier mass is only rough, and the interpolation's noise can make it far too light.", "These masses can depend strongly on the U, and with the same U two codes differed by a quarter in one of our tests. Real carriers in such a crystal may hop as small polarons, which are left out.", "The remaining notes are on the crystal's structure and ground state.", "In our tests on five chlorides and bromides, the gap in r²SCAN with a U was up to 1.5 eV too narrow.", "r²SCAN+U+rVV10 can choose the wrong magnetic order, or give one to a crystal that really has none."], "caution": "Some of these results are doubtful; see the notes after them.", "structure": {"cell": {"a": 3.588, "b": 5.81, "c": 6.701, "alpha": 107.06, "beta": 90.03, "gamma": 101.81}, "sites": [["Na", "1a", 0, 0, 0], ["Ni", "1f", 0.5, 0, 0.5], ["Cl", "2i", 0.1326, 0.2386, 0.4184], ["Cl", "2i", 0.4134, 0.7508, 0.1698]], "relaxed_in": "r²SCAN+U+rVV10 (U = 2.4 eV on Ni)", "starting_structure": "a calculated one from the Alexandria database"}, "values": {"electron_mass_mₑ": 2.0, "electron_masses_by_direction_mₑ": {"at 14° from [011]": 0.91, "at 17° from [1−11]": 2.4, "at 30° from [110]": "over 50"}, "electron_mass_within_layers_mₑ": 2.6, "electron_density_of_states_mass_mₑ": 4.8, "effective_density_of_conduction_states_at_300_K_per_cm3": 2.6e+20, "distance_to_the_next_conduction_band_of_its_spin_eV": 1.76, "hole_mass_mₑ": 2.6, "hole_masses_by_direction_mₑ": {"at 23° from the normal to the ac plane": 1.5, "at 29° from the normal to the bc plane": 3.9, "at 3° from [101]": 5.0}, "hole_mass_within_layers_mₑ": 3.8, "hole_density_of_states_mass_mₑ": 3.8, "effective_density_of_valence_states_at_300_K_per_cm3": 1.8e+20, "distance_to_the_next_valence_band_of_its_spin_eV": 0.09}, "ground_state": {"method": "r²SCAN+U+rVV10", "program": "dft", "energy_above_hull_meV_per_atom": 132, "magnetic_order": "antiferromagnetic"}, "notes_on_the_results": {"notes": ["Electrons: 0.91 mₑ at 14° from [011], 2.41 at 17° from [1−11] and 590 at 30° from [110], with a harmonic mean of 1.97. Within the layers the mass runs from 1.93 mₑ at 4° from c to 3.99 at 4° from a, with a harmonic mean of 2.60. Their density-of-states mass, with all bands and valleys, is 4.80 mₑ. At the edge's own wavevector, the next band of its spin lies 1.86 eV higher. Among the states within 0.1 eV of the edge, that vertical distance falls to about 1.76 eV.", "The gap of these bands, 0.38 eV, is well under HSE06's, 1.21, but HSE06 can overstate the gaps of such compounds, so either may be the nearer.", "The real crystal may be a metal, without these band edges.", "The magnetic cell is twice as large as the crystal's primitive cell. That folds the bands, so the next band can be the same one, brought from another wavevector."]}, "run_times": {"this_property": ["r²SCAN+U+rVV10 single point with band energies, 6 runs (12 atoms, 162 k-points, spin-polarised): from 21 s (bands at 1 k-point) to 60 s (bands at 320 k-points) on 16 vCPUs (Intel Xeon), summing to 3.6 min.", "BoltzTraP2, band interpolation and Boltzmann transport (12 atoms, 12 bands, 659 irreducible k-points): 11 s on 4 vCPUs (AMD EPYC).", "Together these used 59 vCPU-minutes."]}}